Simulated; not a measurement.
{"formula": "Mg4P6N12Te", "space_group": "I-43m", "property": "Seebeck coefficient against doping and temperature", "of": {"carriers": "electrons"}, "method": {"name": "Boltzmann equation at a constant relaxation time, on HSE06's bands with spin–orbit coupling, as our own script fitted them to its levels and r²SCAN's", "program": "The DFT code and BoltzTraP2 26.3.1", "known_error": "In our only tests with gaps over 1 eV in r²SCAN, on three oxides and TiCoSb, whose gaps reach 2.2 eV, it fell short of all 14 measured coefficients, typically by a third."}, "notes": ["BoltzTraP2 interpolated the bands from 37 k-points that symmetry leaves distinct, and misses further points near the edges by about 2 meV.", "Each mass is that of one parabolic band with as many electrons and the same conductivity or Seebeck coefficient.", "While one sign of carrier conducts, the coefficient depends on how the relaxation time changes with energy, and not on its length. The second set of values has scattering in proportion to the density of states, which in doped crystals missed measurements by more, nearly always falling short, and sometimes had the wrong sign.", "Doping only moves the Fermi level in the static crystal's bands, which is crude at 10²¹ per cm³. Phonon drag and polarons are left out, and whether the crystal can be so doped or so heated isn't calculated.", "The remaining notes are on the crystal's structure and ground state.", "The gap in r²SCAN is typically 20 to 30% too narrow, by our tests.", "With spin–orbit coupling a gap in r²SCAN is usually too narrow, so it needn't be nearer the real one than the gap without."], "caution": "Some of these results are doubtful; see the notes after them.", "structure": {"cell": {"a": 8.411}, "sites": [["Mg", "8c", 0.1874, 0.1874, 0.1874], ["P", "12d", 0.25, 0.5, 0], ["N", "24g", 0.1451, 0.1451, 0.4256], ["Te", "2a", 0, 0, 0]], "relaxed_in": "r²SCAN", "starting_structure": "a guess, made by putting other elements into another crystal's structure, and relaxing or resizing it with learned potentials"}, "values": {"net_doping_per_cm3": [1e+18, 1e+19, 1e+20, 1e+21], "seebeck_coefficient_microvolt_per_K": {"300 K": [-402, -217, -107, -40], "600 K": [-545, -352, -190, -82], "900 K": [-636, -440, -258, -122]}, "seebeck_coefficient_with_scattering_by_density_of_states_microvolt_per_K": {"300 K": [-333, -148, -19, 1], "600 K": [-433, -239, -80, -6], "900 K": [-512, -316, -138, -24]}, "conductivity_over_relaxation_time_1e18_per_ohm_m_s": {"300 K": [0.061, 0.6, 5.3, 40], "600 K": [0.053, 0.53, 4.9, 36], "900 K": [0.044, 0.44, 4.1, 30]}, "fermi_level_above_the_conduction_band_bottom_eV": {"300 K": [-0.05, 0.02, 0.13, 0.36], "600 K": [-0.17, -0.05, 0.1, 0.33], "900 K": [-0.34, -0.16, 0.03, 0.28]}, "conductivity_mass_in_electron_masses": {"300 K": [0.46, 0.47, 0.53, 0.71], "600 K": [0.53, 0.53, 0.58, 0.79], "900 K": [0.64, 0.65, 0.68, 0.94]}, "seebeck_mass_in_electron_masses": {"300 K": [0.49, 0.52, 0.84, 1.3], "600 K": [0.74, 0.77, 0.94, 1.4], "900 K": [1.0, 1.0, 1.1, 1.5]}, "highest_power_factor_over_relaxation_time_1e10_W_per_m_K2_s": {"300 K": 7.0, "600 K": 24, "900 K": 44}, "doping_at_that_power_factor_per_cm3": {"300 K": 2e+20, "600 K": 1e+21, "900 K": 1e+21}, "seebeck_coefficient_at_that_power_factor_microvolt_per_K": {"300 K": -78, "600 K": -82, "900 K": -124}, "with_a_coefficient_of_at_least_100_microvolt_per_K": {"highest_power_factor_over_relaxation_time_1e10_W_per_m_K2_s": {"300 K": 6.4, "600 K": 24}, "doping_at_that_power_factor_per_cm3": {"300 K": 1e+20, "600 K": 6e+20}, "seebeck_coefficient_at_that_power_factor_microvolt_per_K": {"300 K": -101, "600 K": -100}}, "gap_of_these_bands_eV": 5.93}, "ground_state": {"method": "r²SCAN", "program": "dft", "energy_above_hull_meV_per_atom": 0, "magnetic_order": "none"}, "notes_on_the_results": {"notes": ["The bands are r²SCAN's, corrected by a fit to HSE06's own levels at 34 k-points. Near the edges the fit misses a point that is left out of it by about 2 meV, on average.", "The bands have a gap of 5.93 eV, against a gap of 5.36 eV in r²SCAN with spin–orbit coupling.", "Within 0.3 eV of their bottom, the conduction bands have minima at Γ (one valley) and at H (one valley, shared by 2 bands, 0.12 eV higher). Valleys with a barrier of under 15 meV between them count as one.", "The highest power factor is sought among the dopings of 10¹⁷ to 10²¹ per cm³ that give the coefficient the carriers' own sign, and leave the Fermi level within 0.5 eV of the gap. At 600 K it is still rising at one of those limits. At 300 and 600 K its coefficient is under 100 μV/K in size, so the carriers' own conduction of heat would leave a poor thermoelectric."]}, "run_times": {"this_property": ["r²SCAN+SOC single point with band energies, 4 runs (23 atoms, 32 k-points): from 11 s (bands at 4 k-points) to 39 s (bands at 45 k-points) on 16 vCPUs (AMD EPYC), summing to 81 s.", "Gaussian-process model of a hybrid's correction to the bands, 3 runs: 1 to 3 s each on 4 vCPUs (Intel Xeon), summing to 5 s.", "HSE06+SOC single point with band energies, 4 runs (23 atoms, 3×3×3 k-mesh, light settings): from 1.7 min (bands at 6 k-points) to 2.2 min (bands at 9 k-points) on 32 vCPUs (AMD EPYC), summing to 7.6 min.", "BoltzTraP2, band interpolation and Boltzmann transport (23 atoms, 28 bands, 37 irreducible k-points): 6 s on 4 vCPUs (Intel Xeon).", "BoltzTraP2, band interpolation and search for valleys (23 atoms, 28 bands, 37 irreducible k-points): 2 s on 4 vCPUs (Intel Xeon).", "Together these used 4.4 vCPU-hours."]}}